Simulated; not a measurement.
{"title": "A matched pair for the selective deposition of HfO₂: HfCl₄, with no inhibitor, on TaN(100) and on SiO₂", "precursor": "HfCl₄ [hafnium tetrachloride]", "series": ["Selective deposition: HfCl₄ [hafnium tetrachloride], with no inhibitor, on two surfaces. The first is each member in turn, and the second is amorphous SiO₂ with 4.1 OH per nm²", "Selective deposition: each precursor, with no inhibitor, on two surfaces. The first is bare cubic TaN(100), distorted, and the second is amorphous SiO₂ with 4.1 OH per nm²"], "method": "Plane-wave PAW DFT, on periodic slabs. Learned potentials quenched any glass and proposed the poses and paths, and r²SCAN+rVV10 refined the lowest, so it gives the structures, bond lengths and charges. The other functionals' energies are single points on those structures, with hybrids only where the slab has a gap. A lower pose or path may exist, and only a few sorts of first reaction were searched.", "known_errors": "Such calculations failed our test of whether they predict a measured selectivity. A kinetic rule, which we fixed beforehand, turned their energies into a call of growth on one surface, on the other, or with no selectivity. It was right for 22 of 50 published cases (44%), where always saying “no selectivity” is right for 25. Of the 25 selective cases it got 6 and had 3 backwards, and it called 9 of the other 25 selective. Where all the functionals agreed it was right for 19 of 38. On 24 further cases it got 11, as does that same guess. This tests the slabs, the energies and that rule together, and says nothing of any one energy's accuracy. The simpler comparisons of rates that are given here weren't tested themselves, and neither they nor the methods' agreement should be read as a forecast of whether or where a film grows. Each surface is one small, ideal patch, which is taken to stay as it is. A rate is that of the most reactive site that was found, however scarce, so a face with few such sites can seem as reactive as one with many. Steps, grain boundaries, dirt, later reactions, the precursor's decomposition in the gas and the growth of nuclei are left out, so a ratio of first steps' rates isn't a film's selectivity. This method's transition states missed our check against measurements: r²SCAN+rVV10 put 18 of 19, mostly of small molecules on silicon and metals, lower against the gas than experiments do, and was off by 0.38 eV on average (76% of their mean size, or 3.7 decades in a rate at 250 °C), and rev-vdW-DF2 by 0.30 eV (59%). A second check judged r²SCAN+rVV10's mean errors by pass marks that we fixed beforehand. Its measurements are mostly of small molecules, and its desorptions mostly of weakly bound ones, near 200 K. The 55 free-energy barriers to desorption from metals were 22% off, mostly too high, which passes, but is no better than guessing one value for all (rev-vdW-DF2 was 30% off, mostly too low, and misses). Without Au and Ag r²SCAN+rVV10's error is 32%, which would miss. The 31 on bare oxides and graphite were 18% off, which passes (rev-vdW-DF2 was 29% off, and misses). The 20 prefactors of desorption were 1.5 decades off, mostly too high, which only just passes, but is no better than guessing one value for all. The 16 free-energy barriers to a first reaction on metals were 26% off, mostly too low, which misses (rev-vdW-DF2 was 26% off, mostly too low, and misses). The 14 free-energy barriers to a layer's decomposition on metals were 51% off, mostly too high, which misses, and is no better than guessing one value for all (rev-vdW-DF2 was 50% off, and misses). The worst was four times too high, in a perfect layer that left its fragments no free site, and 3 more layers gave no value. The 10 chances that a precursor reacts at a collision were 4.2 decades off, too high in 8, which misses, and is no better than guessing one value for all (rev-vdW-DF2 was 4.0 decades off, too high in 8, and misses). About half of those references are our estimates from the dose that saturates a face, whereas the calculation is for its best site. The 12 chances that H₂ or CH₄ reacts at a collision with a metal were 1.6 decades off, too high in 12, which passes (rev-vdW-DF2 was 1.0 decades off, too high in 10, and passes). The 43 full layers' densities were 27% off, which misses. On metals the outcome was right for 42 of 43 molecules that react on heating, and 18 of 27 that leave whole, which misses. Another 5 of its slowest cases hadn't ended. No rate was checked for a precursor of Mo, Ru or Hf, on a native oxide, or for any precursor on a layer. The TaN(100) slab isn't in its lowest form. The values here count from the slab as it was prepared, unless they say otherwise. We didn't test whether a state has taken a lower form. Our TaN(100) has only three planes, which may be too few. The SiO₂ slab isn't in its lowest form. The values here count from the slab as it was prepared, unless they say otherwise.", "definitions": "Energies are electronic ones, in eV, with no zero-point term. A binding energy, a top and a reaction energy count from the surface and the molecule apart, and are negative where they lie lower. A reaction's top is its highest saddle, or what stands in for one, and its products may lie higher still. Its barrier is that top above the whole molecule's bound state, as it's given. No barrier was searched between that state and the gas or a path's start, so the desorption barrier is taken as the binding's size. A reaction's values are those of the site where its path was followed, and its product may lie lower at another. A table of the fastest reaction's rates takes each method's own fastest at each temperature. A star marks what is bound to the surface, and ·H a molecule or ligand that has taken up a hydrogen.", "rates": {"about": "Rates are by transition-state theory, from each named method's energies on r²SCAN+rVV10's structures, with a value for each temperature. The spread is the range of the methods' logarithms. rev-vdW-DF2 and optB88-vdW are close kin, so their agreement shows little. Gases are ideal, with their translation, rigid rotation, symmetry number and spin. Calculated vibrations are r²SCAN+rVV10's harmonic ones, of the whole molecule and of the surface's light atoms that it engages. A small imaginary one counts as real, and any under 50 cm⁻¹ is raised to that. Every site is taken to cover 0.2 nm², to match the calculated one, to ignore its neighbours and to trap each molecule that strikes it while it's empty. Desorption follows from that by detailed balance. “At once” marks a constant over kT/h, about 10¹³ s⁻¹, where this theory fails and no spread is given. A reaction's rate is how fast an unreacted site is converted for good, if that were its only reaction. A product can fall back until its by-product leaves, or until a further step uses it up, which is assumed to take a second. Only the time that a site spends unreacted is counted, so a rate can exceed that step's. The rate includes the wait for a molecule, so it can't exceed the collisions, and methods that all reach that limit may still differ on the barrier. Tunnelling, other conformers and a weakly bound molecule's free gliding are left out, so the spread isn't the whole error. These are single steps on an ideal face, and not rates of growth.", "celsius": [150, 250, 350], "pressures_Pa": {"precursor": 10}}, "surfaces": {"TaN(100)": {"is": "bare cubic TaN(100), distorted", "note": "Real cubic TaN has vacancies. This perfect, thin slab distorts, which lifts one top N in four and lowers the energy by about 0.17 eV for each top Ta. That pattern is this cell's, not a measured one, and an adsorbate can change it.", "work_function_eV": {"r²SCAN+rVV10": 3.34}}, "SiO₂": {"is": "amorphous SiO₂ with 4.1 OH per nm²", "note": "This is one patch of 1.5 nm² of one glass, whose sites differ from each other and from other patches'. It has strained small rings, and hollows about 5 Å deep.", "slab's_band_edges_from_the_vacuum_eV": {"r²SCAN+rVV10": {"highest_filled": -8.15, "lowest_empty": -1.93}, "HSE06-D3(BJ)": {"highest_filled": -9.09, "lowest_empty": -1.75}}}}, "precursor_on_the_clean_surfaces": {"TaN(100)": {"cell": "1.54 nm², 96 atoms before the gas, 3×3 k-points and 510 eV", "whole_molecule": {"held_by": "1 bond between its Hf and the face's N and 4 bonds between its Cl and the face's Ta", "shortest_distances_Å": {"its Hf to the face's N": 2.07, "its Cl to the face's Ta": 2.53}, "its_most_stretched_bond": "Hf–Cl, by 9%", "bader_charge_of_the_bound_molecule_e": -0.74, "binding_energy_eV": {"r²SCAN+rVV10": -4.22, "rev-vdW-DF2": -3.62, "optB88-vdW": -3.67, "spread": "0.60 eV (14%)"}, "vibrations": "calculated", "desorption": {"log10_prefactor_per_second_at_250_C": 18.7, "log10_rate_constant_per_second": {"r²SCAN+rVV10": [-30.2, -20.8, -14.5], "rev-vdW-DF2": [-23.0, -15.0, -9.6], "optB88-vdW": [-23.7, -15.5, -10.1], "spread": [7.2, 5.8, 4.9]}}}, "fastest_reaction_by_r²SCAN+rVV10_at_250_C": {"equation": "HfCl₄ → HfCl₃* + Cl*", "doubts": ["Some of these results are doubtful; see the notes after them."], "sort": "scission of its Hf–Cl bond", "lengths_at_its_top_Å": {"Hf–Cl, parting": 3.65}, "bader_charge_of_the_gas's_atoms_at_its_end_e": -0.91, "barrier_eV": {"r²SCAN+rVV10": 1.25, "rev-vdW-DF2": 1.21, "optB88-vdW": 1.17, "spread": "0.08 eV (6%)"}, "top_eV": {"r²SCAN+rVV10": -2.98, "rev-vdW-DF2": -2.41, "optB88-vdW": -2.5, "spread": "0.57 eV (19%)"}, "reaction_energy_eV": {"r²SCAN+rVV10": -3.59, "rev-vdW-DF2": -2.85, "optB88-vdW": -3.05, "spread": "0.74 eV (21%)"}, "vibrations": "calculated", "log10_prefactor_per_second_at_250_C": 13.0, "notes_on_the_results": {"doubts": ["An approximate top stands in for its transition state, so its rate is rough. By r²SCAN+rVV10 at 250 °C its product mostly falls back, so its rate rests on the assumed further step, and would be higher if that is quicker.", "Its saddle is DFT's version of a proposed path's top, and wasn't joined to the reactants and the product, so a higher one may lie on the way.", "Its reaction energy is that of a lower form of the product, to which no way was calculated."]}}, "log10_rate_of_the_fastest_reaction_per_site_per_second": {"r²SCAN+rVV10": [-6.9, -5.4, -4.4], "rev-vdW-DF2": [-8.5, -6.7, -5.5], "optB88-vdW": [-6.8, -5.3, -4.4], "spread": [1.7, 1.4, 1.1]}}, "SiO₂": {"cell": "1.45 nm², 101 atoms before the gas, 1×1 k-points and 540 eV", "whole_molecule": {"held_by": "2 bonds between its Hf and the face's O and 2 hydrogen bonds between its Cl and the face's H", "shortest_distances_Å": {"its Hf to the face's O": 2.32, "its Cl to the face's H": 2.36}, "its_most_stretched_bond": "Hf–Cl, by 6%", "bader_charge_of_the_bound_molecule_e": -0.04, "binding_energy_eV": {"r²SCAN+rVV10": -1.32, "rev-vdW-DF2": -1.03, "optB88-vdW": -1.28, "HSE06-D3(BJ)": -1.36, "ωB97M-V": -1.44, "spread": "0.41 eV (31%)"}, "vibrations": "calculated", "desorption": {"log10_prefactor_per_second_at_250_C": 17.4, "log10_rate_constant_per_second": {"r²SCAN+rVV10": [3.0, 5.7, 7.6], "rev-vdW-DF2": [6.4, 8.5, 9.9], "optB88-vdW": [3.5, 6.2, 8.0], "HSE06-D3(BJ)": [2.5, 5.4, 7.3], "ωB97M-V": [1.6, 4.6, 6.7], "spread": [4.8, 3.9, 3.2]}}}, "fastest_reaction_by_r²SCAN+rVV10_at_250_C": {"equation": "O–H* + HfCl₄ → O–HfCl₃* + HCl", "sort": "exchange of its Cl with the face's O–H", "lengths_at_its_top_Å": {"O–H, parting": 1.39, "H–Cl, forming": 1.43, "Hf–O, forming": 2.1}, "barrier_eV": {"r²SCAN+rVV10": 0.59, "rev-vdW-DF2": 0.57, "optB88-vdW": 0.59, "HSE06-D3(BJ)": 0.63, "ωB97M-V": 0.72, "spread": "0.15 eV (25%)"}, "top_eV": {"r²SCAN+rVV10": -0.73, "rev-vdW-DF2": -0.47, "optB88-vdW": -0.69, "HSE06-D3(BJ)": -0.73, "ωB97M-V": -0.72, "spread": "0.26 eV (36%)"}, "reaction_energy_with_the_by_product_in_the_gas_eV": {"r²SCAN+rVV10": -0.56, "rev-vdW-DF2": -0.43, "optB88-vdW": -0.59, "HSE06-D3(BJ)": -0.66, "ωB97M-V": -0.67, "spread": "0.24 eV (43%)"}, "desorption_barrier_of_the_by_product_eV": {"r²SCAN+rVV10": 0.5, "rev-vdW-DF2": 0.4, "optB88-vdW": 0.49, "HSE06-D3(BJ)": 0.43, "ωB97M-V": 0.49, "spread": "0.10 eV (20%)"}, "vibrations": "calculated", "log10_prefactor_per_second_at_250_C": 12.5}, "log10_rate_of_the_fastest_reaction_per_site_per_second": {"r²SCAN+rVV10": [4.2, 4.1, 4.0], "rev-vdW-DF2": [4.1, 3.7, 3.1], "optB88-vdW": [4.2, 4.1, 4.0], "HSE06-D3(BJ)": [4.2, 4.1, 4.0], "ωB97M-V": [4.1, 4.1, 4.0], "spread": [0.1, 0.4, 0.9]}}}, "comparison": {"about": "These are calculated steps on ideal slabs, and no forecast of whether or where a film grows, even where the methods agree. A rule that we built on such steps called 22 of 50 published cases of selective deposition rightly (44%), where always saying “no selectivity” gets 25. What follows comes from the same states as the rates above. The precursor's uptake is how often an empty site gains it for at least a second. Where the bound molecule stays that long, every collision is assumed to count, less any that a calculated saddle before that state turns back. Otherwise it's the collisions times the chance of its likeliest reaction that leaves its central atom there. It has a range where a product can fall back or carry that atom off, or where the whole molecule, if it ignored its neighbours, would fill most sites but leaves within a second, as the further step that uses that state up takes a second or no time. Where r²SCAN+rVV10 has a by-product leave within that second, its calculated exit is the further step, and gives no range.", "log10_of_the_precursor's_uptake_on_TaN(100)_over_that_on_SiO₂": {"r²SCAN+rVV10": [0.0, 0.0, 0.0], "rev-vdW-DF2": [0.1, 0.4, 1.0], "optB88-vdW": [0.0, 0.0, 0.1], "spread": [0.1, 0.4, 1.0]}, "at_250_C": "By r²SCAN+rVV10, on TaN(100) the precursor binds by 4.2 eV and stays, and is assumed to be taken up at every collision, which is an upper limit, as any barrier on its way in is left out. On SiO₂ the precursor is taken up by reacting (O–H* + HfCl₄ → O–HfCl₃* + HCl), at about 10^4 s⁻¹. Its calculated uptake is within tenfold on the two by all 3 methods. It's over 1 s⁻¹ on both by all 3 methods."}, "run_times": {"about": "Measured hours of all the calculations that this pair draws on, most of which other records share. A card is a GPU.", "programs": ["dft", "dft", "PET-MAD-S 1.6.0", "simple-dftd3 1.7"], "r²SCAN+rVV10": {"core_hours": 992.21}, "rev-vdW-DF2": {"core_hours": 28.72}, "optB88-vdW": {"core_hours": 31.9}, "HSE06-D3(BJ)": {"core_hours": 0.09, "card_hours": 0.02}, "ωB97M-V": {"core_hours": 0.2, "card_hours": 0.05}, "searches, and other runs": {"core_hours": 109.05, "card_hours": 0.03}}}